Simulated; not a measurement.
{"formula": "Rb3NpSn2Te6", "space_group": "C2/m", "property": "magnetic ground state among collinear orders", "method": {"name": "r²SCAN+rVV10", "program": "dft", "known_error": "On compounds of Ce, Yb and the actinides in our tests, it told rightly whether a magnet has a net moment or is an antiferromagnet in 29 of 41, and gave moments to 30 of 43 that have no magnetic order."}, "notes": ["The moments are spins alone, and a site's is that within a sphere whose radius is about 0.4 of its atom's shortest bond.", "A label such as Te1 counts that element's sites, in the structure's order.", "The values with spin–orbit coupling rest on a further run, with no atom moved and the spins started along c. All the others leave it out. A small change in an actinide's spin doesn't show that the coupling matters little.", "A partly filled 5f shell has several states in r²SCAN, and a calculation can end in one that is up to 0.1 eV per atom above the lowest, with another gap and another ranking of the magnetic orders. In our tests, r²SCAN's volumes for metals with moments on uranium, plutonium or americium ran from 6% too small to 15% too large.", "The moments on neptunium are the spins alone, without the orbital moment, which opposes the spin and is usually as large or larger. The real moments on neptunium, and their order, may be quite different, and in many such metals they vanish.", "r²SCAN+rVV10 can give a metal moments that are too large, or that the real one lacks, and can choose the wrong order."], "caution": "Some of these results are doubtful; see the notes after them.", "values": {"magnetic_order": "antiferromagnetic", "kind_of_order_is_decided_in_this_method": true, "net_moment_μB_per_formula_unit": 0.0, "site_moments_μB": {"Np": [3.32, -3.32], "Te1": [0.07, -0.07], "Te2": [0.06, -0.06]}, "with_spin_orbit": {"sizes_of_spin_moments_μB": {"Np": 3.13}}, "without_it_on_the_same_k_points": {"sizes_of_spin_moments_μB": {"Np": 3.31}}, "list_of_orders": [{"order": "the ground state's order (spins opposed in half of the Np–Np pairs at 7.89 Å and none at 8.76 Å)", "energy_meV_per_magnetic_atom": -10.8}, {"order": "spins opposed in half of the Np–Np pairs at 7.89 Å and all at 8.76 Å", "energy_meV_per_magnetic_atom": -10.8}, {"order": "spins opposed in all of the Np–Np pairs at 7.89 Å and none at 8.76 Å", "energy_meV_per_magnetic_atom": -10.7}, {"order": "spins opposed in all of the Np–Np pairs at 7.89 Å and all at 8.76 Å", "energy_meV_per_magnetic_atom": -10.7}, {"order": "parallel spins", "energy_meV_per_magnetic_atom": 0}]}, "structure": {"cell": {"a": 7.891, "b": 13.677, "c": 8.757, "beta": 107.48}, "sites": [["Rb", "2a", 0, 0, 0], ["Rb", "4g", 0, 0.3295, 0], ["Np", "2d", 0, 0.5, 0.5], ["Sn", "4h", 0, 0.166, 0.5], ["Te", "4i", 0.2406, 0, 0.6993], ["Te", "8j", 0.2287, 0.337, 0.6979]], "relaxed_in": "r²SCAN+rVV10", "starting_structure": "a calculated one from the Alexandria database"}, "ground_state": {"method": "r²SCAN+rVV10", "program": "dft", "energy_above_hull_meV_per_atom": 51}, "notes_on_the_results": {"notes": ["By their coarse meshes of k-points, the list's energies can be several meV off.", "Spins are opposed in 2/3 of the Np–Np pairs at 7.89 Å and in none at 8.76 Å. The spins form alternating (110) layers, 6.6 Å apart. With its spins parallel, the net moment is 2.81 μB per formula unit, which counts the spin outside the spheres too.", "This is the lowest state found from six collinear starts. The list's distances and energies, per Np, are from rougher runs with fewer k-points, on the structure relaxed from parallel spins. With the two compared states relaxed and with the full k-points, this state lies 10.2 meV per Np below parallel spins. The list leaves out further states, from −0.3 up.", "The ground state's Fermi level lies about 0.3 eV below a gap of about 0.3 eV, with 2 holes between them for every 24 atoms. DFT can miss strong correlation in the 5f bands of neptunium, so the real states at the Fermi level may be quite different."]}}